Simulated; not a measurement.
{"formula": "Sc8Ni2Ru", "space_group": "C2/m", "property": "orbital make-up of the electronic states", "method": {"name": "r²SCAN, with Löwdin's projections of the states", "program": "our DFT code", "known_error": "In our tests on 61 crystals, our DFT code and VASP agreed within 0.05 eV on a centre and 1 point on a share nine times in ten, but another choice of orbitals often changes a share by 10 to 60% of itself, and typically moves a centre by 0.1 eV, or by 0.3 for an early metal's d and 0.7 for a metal's p."}, "notes": ["Our DFT code projects the states on free atoms' orbitals, made orthogonal by Löwdin's method, and our own script averages over energy, so counts and shares are approximate.", "A shell's centre is the mean energy of the middle 80% of its filled states, over all its element's atoms, and its marks are the means around their 10% and 90% points. Its count includes its share of the bonds, so a formally empty shell has one too.", "Energies are from the Fermi level, and states are counted down to −12 eV, or −17 for Sc 3d. A shell may have gaps between its marks, so its centre is a mean and needn't be a level. Weight in a distant band can pull a mark far out, and the centre too.", "Densities of states are of both spins, and are converged to about 5%, except beside narrow peaks and in dips. Those at the Fermi level are averaged over about 0.1 eV, so beside a steep edge they take in its tail.", "The rest of the states lies in shells that aren't named, such as most elements' outer s, or in no orbital, as between the atoms. Most metals' empty p shells aren't projected on, so their neighbours' counts and shares take in part of that weight.", "The d shell of Sc is wide enough to take in part of the neighbours' states, so its weight in the filled states and at the Fermi level can be too high."], "structure": {"cell": {"a": 15.667, "b": 4.671, "c": 6.234, "beta": 108.64}, "sites": [["Sc", "4i", 0.0971, 0, 0.4515], ["Sc", "4i", 0.1709, 0, 0.9728], ["Sc", "4i", 0.3046, 0, 0.6917], ["Sc", "4i", 0.4667, 0, 0.2067], ["Ni", "4i", 0.3171, 0, 0.3047], ["Ru", "2a", 0, 0, 0]], "relaxed_in": "r²SCAN", "starting_structure": "a calculated one from the Alexandria database"}, "values": {"filled_shells": {"Sc 3d": {"electrons_per_atom": 1.9, "centre_eV": -1.36, "lower_mark_eV": -2.8, "upper_mark_eV": -0.2}, "Ni 3d": {"electrons_per_atom": 8.8, "centre_eV": -2.03, "lower_mark_eV": -2.5, "upper_mark_eV": -1.4}, "Ru 4d": {"electrons_per_atom": 7.6, "centre_eV": -2.13, "lower_mark_eV": -2.7, "upper_mark_eV": -1.4}}, "states_at_the_fermi_level_per_eV_per_atom": 1.1, "mean_states_per_eV_per_atom_in_ranges_from_the_fermi_level": {"−1.5 to 0 eV": 0.81, "−0.3 to 0 eV": 1.13, "0 to 0.3 eV": 0.72, "0 to 1.5 eV": 1.04}, "shares_at_the_fermi_level_percent": {"Sc 3d": 69, "Ni 3d": 7, "Ru 4d": 1, "the rest": 22}, "states_at_the_fermi_level_per_eV_per_atom_of_its_element": {"Sc 3d": 1.05, "Ni 3d": 0.44, "Ru 4d": 0.16}}, "ground_state": {"method": "r²SCAN", "program": "our DFT code", "energy_above_hull_meV_per_atom": 0, "magnetic_order": "none"}, "notes_on_the_results": {"notes": ["Within 1.5 eV of the Fermi level the density of states, per eV and atom and averaged over about 0.1 eV, is highest (2.13) at +1.25 eV. Within 1.5 eV of the Fermi level it is lowest (0.46) at −0.95 eV."]}, "run_times": {"this_property": ["Our DFT code, r²SCAN single point with density of states (11 atoms, 384 k-points, 2,475-point k-mesh for the density of states): 76 s on 16 vCPUs (AMD EPYC)."]}}